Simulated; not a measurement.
{"title": "On fluorinated monoclinic HfO₂(-111), with 18.3 F per nm², one Hf atom takes 1 PEt₃", "sort": "ligand addition", "process": "A model of a step in thermal atomic layer etching. Materials and reagents are varied systematically, so this pair needn't be a known or workable etch.", "surface": "fluorinated monoclinic HfO₂(-111), with 18.3 F per nm². The reacting atom is one of the top Hf atoms, chosen for its bonds to F. As prepared it has 5 F and 3 O as neighbours, of which 1 F is terminal. But the starting surface here is a rebuilt form that a search found, 1.19 eV below the prepared one in r²SCAN+rVV10, in which the Hf atom has already come out onto the surface, 6.3 Å from its site, and has 6 F as neighbours. An O and an F have also traded sites 8 Å from that atom, which gives 0.2 eV of that gain.", "notation": "Each energy is that of its equation's right side less the left, so it's negative where energy is released. What isn't in square brackets is a gas. PEt₃ is triethylphosphine.", "series": [{"series": "On fluorides and fluorinated surfaces, a metal atom takes 1 PEt₃", "what_changes": "the surface", "here": "fluorinated monoclinic HfO₂(-111), with 18.3 F per nm²"}, {"series": "On fluorinated monoclinic HfO₂(-111), with 18.3 F per nm², one Hf atom takes 1 of a neutral base", "what_changes": "the ligand", "here": "PEt₃"}, {"series": "On fluorinated monoclinic HfO₂(-111), with 18.3 F per nm², one Hf atom takes one PEt₃ after another", "what_changes": "their number", "here": 1}], "method": {"slab": "The slab was cut from the bulk crystal, with 3 trilayers, of which the lowest is held. Some of the top layer's O were each exchanged for two F, at places that were sought with the learned potential PET-MAD and ranked in r²SCAN+rVV10. That layer is an oxyfluoride, with about a quarter of the F below the surface. Its back has the same ending, which is held too. For this record DFT relaxed all but the 48 held atoms of the slab's 132 (Hf₃₆O₄₈F₄₈), in a periodic cell of 11.87 by 12.09 Å at 114° (1.31 nm²) that is 30 Å high.", "dft": "Plane-wave PAW DFT in our DFT code, with a cutoff of 570 eV (around which the plane waves fade out), the Γ point alone, Gaussian smearing of 0.02 eV and a dipole correction. Each gas is one molecule in a box, at the same cutoff. Structures were converged on r²SCAN+rVV10's own forces, to 0.03 eV/Å unless a doubt says otherwise, by our optimiser, in which a learned potential only chooses the next point. Each energy is then a single point with a search for lower electronic states, magnetic ones included. The values in HSE06-D3(BJ), rev-vdW-DF2, RPBE and ωB97M-V are such single points on r²SCAN+rVV10's structures, and not those methods' own minima or saddles. RPBE has no dispersion term, so can put a state that dispersion binds, as it does a large adsorbed molecule, far too high.", "search": "Each changed surface was searched with the potential PET-MAD-S 1.6, learned from r²SCAN without spin, with D3(BJ) added, in 672 to 1008 relaxations from random starts, short hot dynamics, ligands placed anew and hops of anions. Only forms in which every ligand is whole and bonded to the reacting atom, and no other metal atom has moved by over 1.6 Å, were counted. Those counts include a deeper search, from new starts and with more moves of anions, for the starting surface, the surface with 1 PEt₃ on its Hf atom and the surface without its Hf atom and 4 F. The prepared surface stays the start unless DFT puts another form over 0.1 eV lower. A further search began from a form of the state before that DFT had relaxed. More starts were then made from these states' forms and their relatives' (with other ligands, or more or fewer, on this slab or a like one), and most were first relaxed and ranked with a second learned potential. Such a start led DFT to the given form of [the starting surface] and [the surface without its Hf atom and 4 F]. This record's counts and times leave out that ranking, and the starts that weren't kept. Molecules' shapes and spins were searched with the learned potential OrbMol-v2. DFT relaxed the lowest one or few of each, and its own lowest is given. A lower form may exist."}, "known_errors": ["This sort of step hasn't been checked against measurements on surfaces.", "A search with twice the effort and another seed led DFT to a form of one of the changed surfaces over 0.1 eV lower in 11 of 46 repeated cases (by up to 1.33 eV). Those repeats were made without any deeper search. On halides, slabs with 1.5 to 2.1 times the atoms changed 12 cases' energies by 0.076 eV on average (2.1% of their mean size), and by at most 0.22. VASP, on the same structures and where it found the same total moments, changed 26 cases' energies by 0.035 eV on average (1.3% of their mean size), and by at most 0.18. A finer k-mesh changed 24 cases' energies by 0.007 eV on average (0.2% of their mean size), and by at most 0.08.", "With two or more ligands on the atom, one search alone can miss a far lower form. ", "Molecules and crystals passed our check of the changes between like cases, against measured or tabulated enthalpies, which include the vibrations that these energies lack. r²SCAN+rVV10's mean errors, with their shares of the enthalpies' mean size, were 0.17 eV (5%) for 19 sublimations of halides, 0.10 eV (9%) for 13 gaseous dimers and adducts, 0.31 eV (33%) for 9 gas reactions that each exchange two to four F for Cl (half of it from InF₃ alone) and 0.33 eV (35%) for 4 reactions that form gaseous acetylacetonates. In the first two groups its values mostly lie above the enthalpies. On r²SCAN+rVV10's structures the four shares were 4, 8, 50 and 52% in HSE06-D3(BJ); 11, 10, 39 and 46% in rev-vdW-DF2; 43, 42, 41 and 53% in RPBE; 4, 5, 35 and 24% in ωB97M-V.", "Energies are electronic ones, extrapolated to no smearing, with no zero-point, thermal or entropy terms and no spin–orbit coupling. They hold for this slab and coverage, and the slab's size wasn't varied for this case.", "These are differences between minima. No barrier was calculated, nor any decomposition of the ligands, and each gas is the one written molecule, though some would condense or form larger ones."], "values": [{"quantity": "energy to take up the last ligand", "definition": "[the starting surface] + PEt₃ → [the surface with 1 PEt₃ on its Hf atom]", "eV": {"r²SCAN+rVV10": -1.9, "HSE06-D3(BJ)": -1.88, "rev-vdW-DF2": -1.46, "RPBE": 0.07, "ωB97M-V": -1.86}, "agreement": "The 4 methods with dispersion agree on the sign, and span 0.44 eV, or 23% of r²SCAN+rVV10's value. RPBE, without dispersion, has the opposite sign to r²SCAN+rVV10."}, {"quantity": "energy for the atom to leave with its ligands", "definition": "[the surface with 1 PEt₃ on its Hf atom] → [the surface without its Hf atom and 4 F] + HfF₄(PEt₃)", "eV": {"r²SCAN+rVV10": 3.61, "HSE06-D3(BJ)": 3.42, "rev-vdW-DF2": 2.74, "RPBE": 0.39, "ωB97M-V": 3.71}, "agreement": "The 4 methods with dispersion agree on the sign, and span 0.97 eV, or 27% of r²SCAN+rVV10's value. RPBE, without dispersion, has the same sign as r²SCAN+rVV10."}, {"quantity": "energy for the atom to leave as its plain halide", "definition": "[the starting surface] → [the surface without its Hf atom and 4 F] + HfF₄", "eV": {"r²SCAN+rVV10": 2.78, "HSE06-D3(BJ)": 2.59, "rev-vdW-DF2": 2.19, "RPBE": 1.03, "ωB97M-V": 2.87}, "agreement": "The 4 methods with dispersion agree on the sign, and span 0.68 eV, or 24% of r²SCAN+rVV10's value. RPBE, without dispersion, has the same sign as r²SCAN+rVV10."}, {"quantity": "energy of the whole removal from this site", "definition": "[the starting surface] + PEt₃ → [the surface without its Hf atom and 4 F] + HfF₄(PEt₃)", "eV": {"r²SCAN+rVV10": 1.71, "HSE06-D3(BJ)": 1.54, "rev-vdW-DF2": 1.28, "RPBE": 0.46, "ωB97M-V": 1.86}, "agreement": "The 4 methods with dispersion agree on the sign, and span 0.58 eV, or 34% of r²SCAN+rVV10's value. RPBE, without dispersion, has the same sign as r²SCAN+rVV10."}], "notes": ["With 1 PEt₃, 1 of the surface's own O has changed site. That state's energy includes this, on which the methods can differ much."], "states": {"about": "All of these are r²SCAN+rVV10's, unless a key names another method. An atom's number is its place in the cell, and a bonded neighbour is any atom within about 1.3 times the sum of the covalent radii. A slab's gap and edges are those of the whole thin slab at its k-points, surface states and underside included, so they aren't the material's own. Where a molecule has no bound empty level, its LUMO is a state of its box. The dipole is the whole cell's, and is positive where its positive end is on top. Numbers differ from state to state. Positions are those of the reacting atom, its ligands and their bonded neighbours, or of the atoms around a vacancy, with the vacuum along +z.", "each": [{"state": "the starting surface", "formula": "Hf₃₆O₄₈F₄₈", "other_starts_relaxed_by_dft_lie_higher_by_eV": [0.22, 0.35, 0.62, 0.67, 0.68, 0.76, 0.77, 0.9, 1.19], "bonded_neighbours_Å": {"Hf112": "F127 1.88, F131 1.89, F95 1.89, F125 2.19, F130 2.20, F128 2.22"}, "bonds_that_tie_it_to_the_surface_Å": {"Hf112": [2.19, 2.2, 2.22]}, "bader_charges_e": {"Hf112": 2.85}, "gap_eV": {"r²SCAN+rVV10": 5.09, "HSE06-D3(BJ)": 6.27}, "band_edges_from_the_vacuum_eV": {"r²SCAN+rVV10": {"highest_filled": -9.91, "lowest_empty": -4.83}, "HSE06-D3(BJ)": {"highest_filled": -10.78, "lowest_empty": -4.51}}, "dipole_e_Å": -0.24, "positions_Å": "F95 0.26 -3.77 18.75; Hf112 -0.50 -2.18 18.07; F125 -1.22 -0.74 16.59; F127 -1.98 -1.86 19.19; F128 0.85 -2.43 16.33; F130 -1.84 -3.41 16.84; F131 0.70 -0.86 18.68"}, {"state": "the surface with 1 PEt₃ on its Hf atom", "formula": "Hf₃₆PC₆H₁₅O₄₈F₄₈", "other_starts_relaxed_by_dft_lie_higher_by_eV": [0.07, 0.25, 1.09, 1.13, 1.65, 1.7, 1.77, 1.85], "bonded_neighbours_Å": {"Hf112": "F116 1.89, F117 1.89, F130 2.07, F119 2.12, F122 2.13, P133 2.73"}, "bonds_that_tie_it_to_the_surface_Å": {"Hf112": [2.07, 2.12, 2.13]}, "ligands'_bonds_to_metal_atoms_Å": ["PEt₃: P133–Hf112 2.73"], "rise_from_its_starting_place_Å": -0.11, "bader_charges_e": {"Hf112": 2.77, "P133": 1.51, "sum over the ligands": 0.26}, "gap_eV": {"r²SCAN+rVV10": 4.27, "HSE06-D3(BJ)": 5.18}, "band_edges_from_the_vacuum_eV": {"r²SCAN+rVV10": {"highest_filled": -7.07, "lowest_empty": -2.8}, "HSE06-D3(BJ)": {"highest_filled": -7.67, "lowest_empty": -2.49}}, "dipole_e_Å": 1.25, "positions_Å": "Hf112 -0.48 -2.13 17.96; F116 0.27 -3.59 18.90; F117 -1.72 -1.49 19.24; F119 0.90 -2.43 16.38; F122 -1.11 -0.65 16.57; F130 -1.80 -3.32 16.90; P133 1.41 -0.60 19.19; C134 3.01 -1.48 19.12; C135 4.15 -0.84 19.90; C136 1.69 1.14 18.73; C137 0.42 1.99 18.84; C138 0.96 -0.51 20.97; C139 0.93 -1.85 21.69; H140 2.80 -2.50 19.47; H141 3.27 -1.56 18.07; H142 3.91 -0.74 20.96; H143 5.04 -1.46 19.83; H144 4.40 0.14 19.50; H145 2.48 1.53 19.37; H146 2.07 1.15 17.71; H147 0.63 2.99 18.47; H148 0.08 2.07 19.87; H149 -0.39 1.58 18.24; H150 1.67 0.18 21.44; H151 -0.02 -0.03 21.01; H152 1.90 -2.34 21.67; H153 0.64 -1.71 22.73; H154 0.21 -2.53 21.23"}, {"state": "PEt₃", "formula": "PC₆H₁₅", "other_starts_relaxed_by_dft_lie_higher_by_eV": [0.1], "bader_charges_e": {"P1": 1.51}}, {"state": "the surface without its Hf atom and 4 F", "formula": "Hf₃₅O₄₈F₄₄", "other_starts_relaxed_by_dft_lie_higher_by_eV": [0.29, 0.32, 0.35, 0.35, 0.69, 0.93, 1.0, 1.0, 1.02, 1.18], "bonded_neighbours_Å": {"F124": "Hf105 1.89", "F126": "Hf111 1.89", "F121": "Hf103 1.89", "Hf105": "F124 1.89, F100 2.22, O93 2.11, O110 2.14, O88 2.18, O86 2.21, O80 2.23", "F123": "Hf106 1.90", "Hf112": "F127 1.87, F116 2.10, F99 2.22, F113 2.43, O85 2.05, O110 2.12, O88 2.14", "Hf106": "F123 1.90, F119 2.18, O89 2.10, O108 2.12, O85 2.14, O91 2.23, O79 2.27"}, "gap_eV": {"r²SCAN+rVV10": 5.04, "HSE06-D3(BJ)": 6.23}, "dipole_e_Å": -0.01, "positions_Å": "Hf105 -3.50 9.35 14.50; Hf106 2.61 13.06 14.53; Hf112 -0.61 10.79 15.18; F121 -6.46 10.78 16.63; F123 2.82 12.85 16.41; F124 -3.72 9.42 16.38; F126 -7.11 7.24 16.94"}, {"state": "HfF₄(PEt₃)", "formula": "HfPC₆H₁₅F₄", "other_starts_relaxed_by_dft_lie_higher_by_eV": [0.09], "bonded_neighbours_Å": {"Hf1": "F5 1.91, F4 1.91, F2 1.91, F3 1.91, P6 2.83"}, "bader_charges_e": {"Hf1": 2.74, "F2": -0.72, "F3": -0.72, "F4": -0.72, "F5": -0.72, "P6": 1.56}, "homo_lumo_gap_eV": {"r²SCAN+rVV10": 5.7, "HSE06-D3(BJ)": 6.52}, "positions_Å": "Hf1 10.99 7.81 8.10; F2 12.47 8.81 8.78; F3 9.78 7.04 9.36; F4 10.30 8.33 6.39; F5 11.92 6.22 7.58; P6 9.63 10.16 8.88; C7 8.08 10.47 7.95; C8 7.35 11.78 8.24; C9 9.13 10.20 10.64; C10 10.28 9.85 11.58; C11 10.63 11.68 8.67; C12 11.03 11.91 7.22; H13 8.34 10.40 6.89; H14 7.43 9.61 8.15; H15 7.97 12.64 8.01; H16 6.45 11.85 7.64; H17 7.06 11.85 9.29; H18 8.71 11.18 10.89; H19 8.32 9.46 10.75; H20 9.95 9.87 12.62; H21 11.11 10.56 11.49; H22 10.67 8.85 11.37; H23 10.09 12.54 9.08; H24 11.53 11.53 9.28; H25 10.16 12.09 6.58; H26 11.68 12.78 7.13; H27 11.57 11.05 6.81"}, {"state": "HfF₄", "formula": "HfF₄", "bonded_neighbours_Å": {"Hf1": "F5 1.89, F2 1.89, F4 1.89, F3 1.89"}, "bader_charges_e": {"Hf1": 2.78, "F5": -0.69}}]}, "run_times": ["r²SCAN+rVV10 relaxation in our DFT code, with the learned potential PET-MAD choosing the steps, 35 runs (127 to 154 atoms): 49 to 346 s each on 16 vCPUs (AMD EPYC, AMD EPYC 9755, Intel Xeon).", "r²SCAN+rVV10 single point in our DFT code, with a search for lower electronic states, 35 runs (127 to 154 atoms): 107 to 506 s each on 16 vCPUs (AMD EPYC, AMD EPYC 9755, Intel Xeon, Intel Xeon 6975P-C).", "search for low forms with the learned potential PET-MAD and D3(BJ), 9 runs (127 to 154 atoms): 794 to 7,821 s each on 16 vCPUs (AMD EPYC, Intel Xeon).", "search for low forms with the learned potential PET-MAD and D3(BJ), 2 runs (132 atoms): 2,645 to 3,143 s each on 32 vCPUs (AMD EPYC).", "rev-vdW-DF2 single point in our DFT code, with a search for lower electronic states, 4 runs (127 to 154 atoms): 71 to 153 s each on 16 vCPUs (AMD EPYC, AMD EPYC 9755).", "RPBE single point in our DFT code, with a search for lower electronic states, 4 runs (127 to 154 atoms): 51 to 153 s each on 16 vCPUs (AMD EPYC, AMD EPYC 9755, Intel Xeon 6975P-C).", "HSE06-D3(BJ) single point in our DFT code, with a search for lower electronic states, 4 runs (127 to 154 atoms): 23 to 27 s each on one H100.", "ωB97M-V single point in our DFT code, with a search for lower electronic states, 4 runs (127 to 154 atoms): 56 to 74 s each on one H100.", "search for a molecule's low forms with the learned potential OrbMol-v2, 3 runs (5 to 27 atoms): 16 to 102 s each on 8 vCPUs (AMD EPYC, Intel Xeon).", "r²SCAN+rVV10 relaxation of a molecule in our DFT code, with the learned potential OrbMol-v2 choosing the steps, 5 runs (5 to 27 atoms): 21 to 106 s each on 16 vCPUs (AMD EPYC, Intel Xeon).", "r²SCAN+rVV10 single point of a molecule in our DFT code, with a search for lower electronic states, 3 runs (5 to 22 atoms): 57 to 63 s each on 8 vCPUs (AMD EPYC).", "rev-vdW-DF2 single point of a molecule in our DFT code, with a search for lower electronic states, 2 runs (5 to 22 atoms): 22 to 40 s each on 8 vCPUs (AMD EPYC).", "RPBE single point of a molecule in our DFT code, with a search for lower electronic states, 2 runs (5 to 22 atoms): 11 to 18 s each on 8 vCPUs (AMD EPYC).", "HSE06-D3(BJ) single point of a molecule in our DFT code, with a search for lower electronic states, 2 runs (5 to 22 atoms): 11 to 15 s each on one H200.", "ωB97M-V single point of a molecule in our DFT code, with a search for lower electronic states (22 atoms): 21 s on one H200.", "r²SCAN+rVV10 single point of a molecule in our DFT code, with a search for lower electronic states, 2 runs (27 atoms): 103 to 220 s each on 16 vCPUs (Intel Xeon).", "rev-vdW-DF2 single point of a molecule in our DFT code, with a search for lower electronic states (27 atoms): 36 s on 16 vCPUs (AMD EPYC).", "RPBE single point of a molecule in our DFT code, with a search for lower electronic states (27 atoms): 54 s on 16 vCPUs (Intel Xeon).", "HSE06-D3(BJ) single point of a molecule in our DFT code, with a search for lower electronic states (27 atoms): 261 s on 16 vCPUs (Intel Xeon).", "ωB97M-V single point of a molecule in our DFT code, with a search for lower electronic states (27 atoms): 254 s on 16 vCPUs (AMD EPYC).", "ωB97M-V single point of a molecule in our DFT code, with a search for lower electronic states (5 atoms): 17 s on one H100."]}